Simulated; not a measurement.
{"formula": "Ca10Si3O12(SO4)3F2", "space_group": "P-6", "property": "band gap", "method": {"name": "HSE06, without phonons or spin–orbit coupling, but for the values that name the coupling", "program": "dft"}, "structure": {"cell": {"a": 9.408, "c": 6.916}, "sites": [["Ca", "2g", 0, 0, 0.2243], ["Ca", "2h", "1/3", "2/3", 0.227], ["Ca", "3j", 0.4224, 0.0857, 0], ["Ca", "3k", 0.4308, 0.3462, 0.5], ["Si", "3j", 0.056, 0.6959, 0], ["S", "3k", 0.0433, 0.3003, 0.5], ["O", "3j", 0.1928, 0.1606, 0], ["O", "3j", 0.197, 0.453, 0], ["O", "3k", 0.074, 0.8677, 0.5], ["O", "3k", 0.1623, 0.4779, 0.5], ["O", "6l", 0.0014, 0.5788, 0.1922], ["O", "6l", 0.3153, 0.0644, 0.3288], ["F", "1e", "2/3", "1/3", 0], ["F", "1f", "2/3", "1/3", 0.5]], "relaxed_in": "r²SCAN", "starting_structure": "a calculated one from the Materials Project"}, "values": {"band_gap_eV": 6.36, "gap_type": "direct", "valence_top_at": "Γ", "conduction_bottom_at": "Γ", "least_direct_gap_eV": 6.36, "band_gap_with_spin_orbit_eV": 6.36}, "ground_state": {"method": "r²SCAN", "program": "dft", "energy_above_hull_meV_per_atom": 11, "band_gap_eV": 5.32, "magnetic_order": "none"}, "notes_on_the_results": {"notes": ["Spin–orbit coupling doesn't change the gap in r²SCAN on this structure, and so is taken not to change HSE06's."], "on_the_method": {"known_error": "In our tests on 19 crystals other than halides to which it gave over 6 eV, HSE06 missed the measured gap, mostly an edge of absorption, by 0.65 eV on average, and was usually too narrow."}}, "run_times": {"this_property": ["HSE06 single point with band energies (42 atoms, 12 k-points, bands at 4 k-points): 56 s on 16 vCPUs (AMD EPYC).", "r²SCAN+SOC single point with band energies (42 atoms, 36 k-points, with a search for the band edges over many further k-points): 2.8 min on 16 vCPUs (AMD EPYC).", "Together these used 59 vCPU-minutes.", "Of these, the runs added for a study of the band edges with spin–orbit coupling (methods run: r²SCAN+SOC) used 44 vCPU-minutes.", "A calculation may also rest on runs that weren't added for it."]}}